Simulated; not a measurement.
{"formula": "PdInBi", "space_group": "Cmcm", "property": "electric field gradients and quadrupole couplings", "method": {"name": "r²SCAN+rVV10", "program": "our DFT code", "known_error": "In our tests on 74 crystals, 83 quadrupole couplings of various elements lay typically 10% from the measured ones, and within 25% four times in five, though small ones can be far off."}, "notes": ["The gradients are for atoms at rest. Vzz is the tensor's principal value of largest size. A coupling is the size of eQVzz/h, for the isotope's tabulated quadrupole moment Q (Stone, IAEA, INDC(NDS)-0833, 2021, and for Bi arXiv:2503.19488). The gradients are calculated with harder PAW data than usual, which can change the gradients at elements other than Bi by about a tenth.", "Spin–orbit coupling is left out, which can move the gradients at and beside In and Bi. In our tests it moved some heavy elements' by next to nothing, and Bi's in Bi₂Se₃ by over half.", "The gradient at Pd is what is left of large parts that cancel. In our repeats of gradients over 0.3 × 10²¹ V/m² that passed our other checks, our DFT code's and VASP's sizes differed by over a quarter at 3 of 36 sites of Pd and 12 of 55 of Pt."], "caution": "Some of these results are doubtful; see the notes after them.", "structure": {"cell": {"a": 3.329, "b": 18.862, "c": 4.434}, "sites": [["Pd", "4c", 0, 0.0545, 0.25], ["In", "4c", 0, 0.4327, 0.25], ["Bi", "4c", 0, 0.6842, 0.25]], "relaxed_in": "r²SCAN+rVV10", "starting_structure": "a calculated one from the Alexandria database"}, "values": {"sites": {"Pd": {"Vzz_1e21_V_per_m2": 3.25, "asymmetry": 0.24, "isotope": "105Pd", "quadrupole_coupling_size_MHz": 51.8, "highest_NQR_line_MHz": 15.4}, "In": {"Vzz_1e21_V_per_m2": -5.87, "asymmetry": 0.88, "isotope": "115In", "quadrupole_coupling_size_MHz": 110, "highest_NQR_line_MHz": 17.1}, "Bi": {"Vzz_1e21_V_per_m2": -22.1, "asymmetry": 0.58, "Vzz_axis": "along c", "isotope": "209Bi", "quadrupole_coupling_size_MHz": 225, "highest_NQR_line_MHz": 36.5}}}, "ground_state": {"method": "r²SCAN+rVV10", "program": "our DFT code", "energy_above_hull_meV_per_atom": 67, "magnetic_order": "none"}, "notes_on_the_results": {"notes": ["At Bi, a coarser mesh of k-points changes the gradient by 8%.", "By Löwdin's projections, Bi's p orbital along the axis of Vzz holds 1.09 electrons, and the two across it 1.00 each on average. These counts move charge from anions to cations, so they compare only between sites with like neighbours, and to about 0.03 electron. In our tests an imbalance of under 0.2 electron followed the gradient poorly.", "At Pd and In, a coarser mesh of k-points may change the gradient by up to a quarter, or by 0.04 × 10²¹ V/m² where it is small.", "Where the asymmetry is near 1, Vzz's sign and axis say little."]}, "run_times": {"this_property": ["Our DFT code, r²SCAN+rVV10 single point with electric field gradients, 2 runs (6 atoms, 800 eV cutoff): 55 s (1,440 k-points) and 71 s (3,000 k-points) on 16 vCPUs (Intel Xeon).", "Our DFT code, r²SCAN+rVV10 single point (6 atoms, 640 k-points): 40 s on 4 vCPUs (Intel Xeon).", "Together these used 36 vCPU-minutes."]}}